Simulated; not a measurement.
{"formula": "Ba2B2O5", "space_group": "P-1", "property": "electronic permittivity and Born charges", "method": {"name": "HSE06 perturbation theory, with the ions held, on the structure from r²SCAN", "program": "dft", "known_error": "In our tests of HSE06 on 19 crystals without moments, the electronic permittivity was typically 2% from the measured one, and at worst 35% too low."}, "notes": ["The indices and the reflectance, at normal incidence, hold well below the gap and above the vibrations, and the polarisability is by Clausius and Mossotti's relation. A single permittivity is a mean over directions, and the single index and the reflectance follow from the mean electronic permittivity. The principal indices are listed lowest first, and the birefringence is their spread.", "Tensors have x along a and y in the plane of a and b, and a Born tensor is that of the atom at its site's listed position, with a row for each direction of the field. An element's sites are numbered in the structure's order.", "The structure's stability wasn't tested in HSE06.", "The remaining notes are on the crystal's structure and ground state.", "The gap in r²SCAN is typically 20 to 30% too narrow, by our tests."], "values": {"electronic_permittivity": 2.77, "refractive_index": 1.67, "principal_refractive_indices": [1.61, 1.69, 1.694], "birefringence": 0.083, "reflectance_below_the_gap": 0.062, "electronic_polarisability_Å3_per_formula_unit": 12.6, "electronic_permittivity_tensor": [[2.68, 0.11, 0.06], [0.11, 2.8, -0.04], [0.06, -0.04, 2.83]], "born_charges_e": [{"site": "Ba1", "mean": 2.65, "tensor": [[2.82, -0.03, 0.03], [-0.05, 2.51, 0.17], [0, 0.15, 2.61]]}, {"site": "Ba2", "mean": 2.64, "tensor": [[2.76, -0.07, -0.05], [-0.06, 2.58, -0.15], [-0.02, -0.15, 2.58]]}, {"site": "B1", "mean": 2.12, "tensor": [[1.21, 0.9, 0.55], [0.97, 2.48, -0.52], [0.48, -0.53, 2.66]]}, {"site": "B2", "mean": 2.03, "tensor": [[1.28, 0.98, 0.32], [1.04, 2.06, -0.35], [0.47, -0.25, 2.74]]}, {"site": "O1", "mean": -1.94, "tensor": [[-1.65, -0.51, 0.14], [-0.57, -2.45, 0.18], [0.16, 0.2, -1.72]]}, {"site": "O2", "mean": -1.92, "tensor": [[-1.74, -0.13, -0.41], [-0.15, -1.58, -0.01], [-0.47, 0.03, -2.44]]}, {"site": "O3", "mean": -1.87, "tensor": [[-1.62, -0.23, 0.08], [-0.23, -1.73, 0.46], [0.07, 0.43, -2.25]]}, {"site": "O4", "mean": -1.92, "tensor": [[-1.55, -0.05, -0.11], [-0.05, -1.75, 0.55], [-0.09, 0.44, -2.45]]}, {"site": "O5", "mean": -1.78, "tensor": [[-1.51, -0.86, -0.57], [-0.9, -2.11, -0.33], [-0.61, -0.35, -1.72]]}]}, "structure": {"cell": {"a": 4.341, "b": 6.446, "c": 10.413, "alpha": 77.23, "beta": 88.77, "gamma": 86.83}, "sites": [["Ba", "2i", 0.2163, 0.1831, 0.0754], ["Ba", "2i", 0.2611, 0.7221, 0.5905], ["B", "2i", 0.3088, 0.6259, 0.2064], ["B", "2i", 0.3343, 0.1422, 0.6822], ["O", "2i", 0.1973, 0.4285, 0.2444], ["O", "2i", 0.2271, 0.1572, 0.5583], ["O", "2i", 0.285, 0.9764, 0.7841], ["O", "2i", 0.2873, 0.7509, 0.0836], ["O", "2i", 0.4715, 0.6894, 0.3088]], "relaxed_in": "r²SCAN", "starting_structure": "a calculated one from the Materials Project"}, "ground_state": {"method": "r²SCAN", "program": "dft", "energy_above_hull_meV_per_atom": 9, "magnetic_order": "none"}, "run_times": {"this_property": ["HSE06 single point (18 atoms, 12 k-points): 9 s on 16 vCPUs (AMD EPYC).", "HSE06 DFPT permittivity and Born charges with their ground state (18 atoms, 12 k-points, further k-points of its own for the field's response): 38 s on 16 vCPUs (AMD EPYC).", "Together these used 13 vCPU-minutes."]}}